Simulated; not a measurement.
{"formula": "YCo4B4", "space_group": "P4_2/nmc", "property": "phonon spectrum", "method": {"name": "harmonic phonons by finite displacements in r²SCAN", "program": "The DFT code for the forces and phonopy 4.13 for the interpolation, with our own scripts for the force constants and sums", "known_error": "In our tests on crystals that r²SCAN makes magnetic metals, the highest optical frequency at Γ, without any longitudinal shift, was typically 4% from the measured one and at worst 19% (12 crystals), but it gave a stable ferromagnet (hcp Co) a large imaginary mode in two programs."}, "notes": ["The force constants are from frozen waves at 10 distinct wavevectors, on a superlattice that is at least 13 Å across.", "The k-mesh stands for a supercell 39 Å across, and not the 48 or more that we aim at in a metal, to keep within our limits on one calculation's memory and time.", "Its magnetic state has less symmetry than its space group, as has any distortion that comes with it, which can split modes, and where it makes two kinds of one named point, the softer is listed.", "The electrons are smeared by 0.15 eV, which weakens any anomaly that comes from the Fermi surface.", "The sums over the modes are given whether or not the crystal survives to each temperature, and leave out anharmonicity, thermal expansion, the electrons' part and the spins' part.", "The k-points can move a metal's low modes far: in our tests a denser mesh raised one by half in one metal, and made a large imaginary one real in another.", "The spectrum is that of this magnetic state, and weak moments that the real metal lacks could hide an instability.", "An instability that the Fermi surface causes between the calculated wavevectors could be missed, as could a weak one to a uniform strain.", "The Debye temperature is that of a Debye spectrum with the same mean frequency, and can lie far from the usual one, which rests on the sound waves.", "The dispersion's lines are in the reciprocal axes of the conventional cell, and run from Γ up to the wave that doubles the primitive cell. A point with * is interpolated, which is least sure for the lowest branches, and can make a real mode imaginary. The moments make some equivalent directions unlike. Each line is only one of those, and its indices don't say which.", "The remaining notes are on the crystal's structure and ground state.", "A real form can lie above another if it is made at high pressure or temperature. DFT can also misrank two forms, as r²SCAN puts rutile above anatase, and hcp Co above bcc.", "r²SCAN puts the magnetic metals Cr, Fe and Co too low in energy beside many of their compounds, so one that has been made can seem unstable, most of all where that element is among its competing phases.", "r²SCAN can give a metal moments that are too large, or that the real one lacks, and can choose the wrong order."], "caution": "The crystal's structure or ground state is in some doubt; see the notes after the results.", "values": {"has_imaginary_modes": false, "highest_frequency_cm-1": 819, "optical_frequencies_at_gamma_cm-1": [93, 107, 137, 142, 144, 171, 175, 180, 193, 193, 200, 204, 212, 221, 223, 230, 243, 244, 248, 253, 254, 255, 272, 336, 347, 349, 353, 372, 383, 386, 392, 443, 460, 463, 469, 488, 492, 494, 504, 506, 508, 516, 538, 556, 557, 560, 563, 798, 799, 812, 819], "frequencies_at_zone_boundary_cm-1": {"Z": [59, 65, 90, 91, 116, 124, 161, 171, 174, 176, 186, 189, 190, 190, 191, 191, 193, 195, 241, 245, 252, 254, 256, 257, 258, 261, 339, 340, 354, 355, 374, 382, 387, 393, 445, 460, 462, 472, 487, 499, 503, 505, 507, 507, 514, 535, 552, 556, 564, 565, 796, 799, 816, 817], "R": [98, 130, 143, 144, 148, 152, 157, 165, 168, 174, 175, 178, 180, 186, 201, 204, 227, 229, 237, 239, 241, 244, 255, 255, 277, 279, 288, 298, 311, 327, 378, 380, 395, 399, 447, 468, 475, 483, 489, 491, 492, 495, 501, 508, 517, 542, 558, 567, 571, 576, 781, 784, 805, 808], "M": [101, 101, 136, 136, 147, 147, 155, 155, 175, 175, 184, 184, 200, 200, 203, 203, 223, 223, 236, 236, 247, 247, 269, 269, 281, 281, 289, 289, 294, 294, 373, 373, 388, 388, 453, 453, 472, 472, 484, 484, 488, 488, 507, 507, 533, 533, 550, 550, 566, 566, 779, 779, 787, 787], "A": [109, 109, 148, 148, 154, 154, 173, 173, 178, 178, 190, 190, 196, 196, 202, 202, 219, 219, 230, 230, 233, 233, 272, 272, 284, 284, 288, 288, 296, 296, 367, 367, 389, 389, 454, 454, 475, 475, 487, 487, 488, 488, 511, 511, 528, 528, 552, 552, 569, 569, 781, 781, 787, 787], "X": [111, 111, 128, 128, 148, 148, 158, 158, 169, 169, 180, 180, 190, 190, 212, 212, 220, 220, 230, 230, 237, 237, 259, 259, 284, 284, 296, 296, 318, 318, 384, 384, 395, 395, 456, 456, 466, 466, 485, 485, 494, 494, 518, 518, 529, 529, 561, 561, 570, 570, 787, 787, 802, 802]}, "dispersion_cm-1": {"(ζ, 0, 0)": {"ζ = 0": [0, 0, 0, 93, 107, 137, 142, 144, 171, 175, 180, 193, 193, 200, 204, 212, 221, 223, 230, 243, 244, 248, 253, 254, 255, 272, 336, 347, 349, 353, 372, 383, 386, 392, 443, 459, 463, 469, 489, 492, 494, 504, 506, 508, 516, 538, 555, 557, 560, 563, 798, 799, 812, 819], "ζ = 1/4*": [55, 77, 107, 125, 126, 143, 146, 155, 169, 175, 177, 187, 191, 193, 204, 208, 216, 218, 224, 233, 240, 250, 253, 260, 267, 274, 323, 328, 335, 337, 382, 382, 389, 395, 448, 462, 464, 467, 485, 489, 496, 501, 511, 512, 520, 536, 558, 560, 563, 567, 792, 796, 805, 810], "ζ = 1/2": [111, 111, 128, 128, 148, 148, 158, 158, 169, 169, 180, 180, 190, 190, 212, 212, 220, 220, 230, 230, 237, 237, 259, 259, 284, 284, 296, 296, 318, 318, 384, 384, 395, 395, 456, 456, 466, 466, 485, 485, 494, 494, 518, 518, 529, 529, 561, 561, 570, 570, 787, 787, 802, 802]}, "(ζ, ζ, 0)": {"ζ = 0": [0, 0, 0, 93, 107, 137, 142, 144, 171, 175, 180, 193, 193, 200, 204, 212, 221, 223, 230, 243, 244, 248, 253, 254, 255, 272, 336, 347, 349, 353, 372, 383, 386, 392, 443, 459, 463, 469, 489, 492, 494, 504, 506, 508, 516, 538, 555, 557, 560, 563, 798, 799, 812, 819], "ζ = 1/4": [74, 94, 127, 133, 143, 150, 152, 164, 164, 168, 178, 189, 191, 196, 206, 211, 215, 218, 223, 226, 228, 255, 258, 259, 273, 276, 312, 321, 322, 329, 378, 384, 389, 394, 446, 464, 466, 474, 485, 488, 494, 498, 505, 512, 523, 538, 556, 560, 565, 570, 788, 793, 799, 802], "ζ = 1/2": [101, 101, 136, 136, 147, 147, 155, 155, 175, 175, 184, 184, 200, 200, 203, 203, 223, 223, 236, 236, 247, 247, 269, 269, 281, 281, 289, 289, 294, 294, 373, 373, 388, 388, 453, 453, 472, 472, 484, 484, 488, 488, 507, 507, 533, 533, 550, 550, 566, 566, 779, 779, 787, 787]}, "(0, 0, ζ)": {"ζ = 0": [0, 0, 0, 93, 107, 137, 142, 144, 171, 175, 180, 193, 193, 200, 204, 212, 221, 223, 230, 243, 244, 248, 253, 254, 255, 272, 336, 347, 349, 353, 372, 383, 386, 392, 443, 459, 463, 469, 489, 492, 494, 504, 506, 508, 516, 538, 555, 557, 560, 563, 798, 799, 812, 819], "ζ = 1/4*": [38, 40, 93, 96, 102, 127, 133, 147, 179, 180, 181, 189, 192, 192, 197, 201, 208, 229, 233, 245, 245, 251, 254, 256, 256, 268, 337, 343, 352, 354, 373, 383, 387, 393, 444, 460, 462, 471, 488, 496, 498, 504, 506, 508, 515, 536, 553, 557, 563, 564, 797, 799, 814, 818], "ζ = 1/2": [59, 65, 90, 91, 116, 124, 161, 171, 174, 176, 186, 189, 190, 190, 191, 191, 193, 195, 241, 245, 252, 254, 256, 257, 258, 261, 339, 340, 354, 355, 374, 382, 387, 393, 445, 460, 462, 472, 487, 499, 503, 505, 507, 507, 514, 535, 552, 556, 564, 565, 796, 799, 816, 817]}}, "density_of_states": {"bin_width_cm-1": 50, "percent_of_modes": [0, 2, 9, 16, 13, 9, 6, 7, 2, 13, 8, 7, 0, 0, 0, 5, 2]}, "mean_frequency_cm-1": 354, "mean_frequency_by_element_cm-1": {"Y": 177, "Co": 238, "B": 515}, "debye_temperature_of_the_mean_frequency_K": 680, "widest_gap_cm-1": 202, "branch_groups": [{"branches": 30, "range_cm-1": [0, 355], "kinetic_energy_percent": {"Co": 73, "Y": 20}}, {"branches": 4, "range_cm-1": [367, 401], "kinetic_energy_percent": {"B": 77, "Co": 22}}, {"branches": 12, "range_cm-1": [443, 542], "kinetic_energy_percent": {"B": 92}}, {"branches": 4, "range_cm-1": [549, 576], "kinetic_energy_percent": {"B": 95}}, {"branches": 4, "range_cm-1": [778, 819], "kinetic_energy_percent": {"B": 99}}], "zero_point_energy_meV_per_atom": 65.9, "vibrational_free_energy_meV_per_atom": {"50 K": 66, "100 K": 65, "200 K": 57, "298 K": 41, "600 K": -43, "1000 K": -209}, "vibrational_entropy_J_per_K_mol_atoms": {"50 K": 0.7, "100 K": 3.8, "200 K": 11.7, "298 K": 18.6, "600 K": 33.7, "1000 K": 45.8}, "isochoric_heat_capacity_J_per_K_mol_atoms": {"50 K": 2.1, "100 K": 7.6, "200 K": 15.3, "298 K": 19.2, "600 K": 23.2, "1000 K": 24.3}, "isochoric_specific_heat_at_298_K_J_per_g_K": 0.471, "mean_on_site_force_constant_N_per_m": {"Y": 177, "Co": 227, "B": 185}, "rms_displacement_along_one_axis_at_298_K_Å": {"Y": 0.059, "Co": 0.061, "B": 0.076}, "rms_displacement_along_one_axis_at_0_K_Å": {"Y": 0.034, "Co": 0.037, "B": 0.059}, "rms_displacement_by_axis_at_298_K_Å": {"Y": {"c": 0.057, "perpendicular to c": 0.061}, "Co": {"c": 0.061, "perpendicular to c": 0.062}, "B": {"c": 0.079, "perpendicular to c": 0.074}}}, "structure": {"origin_choice": 2, "cell": {"a": 4.995, "c": 6.929}, "sites": [["Y", "2a", 0.75, 0.25, 0.75], ["Co", "8g", 0.25, 0.5044, 0.6157], ["B", "8g", 0.25, 0.0743, 0.9098]], "relaxed_in": "r²SCAN", "starting_structure": "a calculated one from the Materials Project"}, "ground_state": {"method": "r²SCAN", "program": "dft", "energy_above_hull_meV_per_atom": 17, "magnetic_order": "antiferromagnetic", "kind_of_order_is_decided_in_this_method": false}, "notes_on_the_results": {"notes": ["The zone's boundary is listed only where a wave doubles the cell. The softest mode there has 65% of its kinetic energy on Co and 25% on Y, and moves the atoms mostly perpendicular to c. Co moves furthest.", "The forces are those of its calculated antiferromagnetic order at 0 K.", "The remaining notes are on the crystal's structure and ground state.", "The crystal lies 17 meV per atom above another structure of this formula, one built by analogy with a form of SmCo₄B₄, in space group P4_2/n.", "The magnetic order is undecided, since the lowest states are too close to rank with confidence.", "In its magnetic order, a distortion strains the crystal by up to 0.5% and shifts atoms by up to 0.04 Å, which is averaged out in the structure that is given."]}, "run_times": {"this_property": ["r²SCAN single point, 191 runs (spin-polarised): from 48 s (36 atoms, 128 k-points) to 12 min (144 atoms, 32 k-points) on 16 vCPUs, summing to 11 h.", "phonopy, phonon spectrum and thermal properties from given force constants (18 atoms): 3 s on 4 vCPUs (Intel Xeon).", "phonopy, phonon density of states from given force constants (18 atoms): 3 s on 4 vCPUs (Intel Xeon).", "phonopy, phonon dispersion from given force constants (18 atoms): 1 s on 4 vCPUs (Intel Xeon).", "Together these used 175 vCPU-hours."]}}